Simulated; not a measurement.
{"formula": "CsCoF4", "space_group": "I4/mcm", "property": "Bader charges", "method": {"name": "r²SCAN+U (U = 2.3 eV on Co), with Bader's analysis of the density", "program": "our DFT code", "known_error": "In our tests on over 100 crystals, our DFT code's and VASP's mean charges of an element differed by 0.01 e in the median, and by about 0.3 e at most, in perchlorates, where our DFT code's match a calculation with all the electrons."}, "notes": ["Sites are numbered by element in the order of the structure's list, and are given only where an element's atoms differ by 0.05 e or more.", "A Bader charge is not an oxidation state: in a salt it's usually smaller, and in an alloy it also counts how the atoms share the space.", "Our own script averages the atoms' charges, and gives any maximum of the density on a bond between two like atoms of a non-metal or metalloid to those atoms.", "The remaining notes are on the crystal's structure and ground state.", "A measured crystal that otherwise matches it is reported with a distortion to a lower symmetry, which the calculated one lacks.", "In our tests on five chlorides and bromides, the gap in r²SCAN with a U was up to 1.5 eV too narrow. We have tested no fluoride, whose gap may be several eV too narrow.", "r²SCAN+U can choose the wrong magnetic order, or give one to a crystal that really has none."], "caution": "The crystal's structure or ground state is in some doubt; see the notes after the results.", "values": {"mean_charges_e": {"Cs": 0.94, "Co": 2.0, "F": -0.74}, "charges_of_unlike_sites_e": {"F1": -0.71, "F2": -0.77, "F3": -0.75, "F4": -0.75, "F5": -0.72}, "mean_basin_volumes_Å3": {"Cs": 34.5, "Co": 7.3, "F": 15.0}}, "structure": {"cell": {"a": 12.544, "c": 12.955}, "sites": [["Cs", "4a", 0, 0, 0.25], ["Cs", "16l", 0.1612, 0.6612, 0.1763], ["Co", "4d", 0, 0.5, 0], ["Co", "16k", 0.0769, 0.2082, 0], ["F", "8g", 0, 0.5, 0.1405], ["F", "8h", 0.2783, 0.7783, 0], ["F", "16k", 0.0011, 0.6558, 0], ["F", "16k", 0.0665, 0.856, 0], ["F", "32m", 0.0797, 0.2093, 0.1409]], "relaxed_in": "r²SCAN+U (U = 2.3 eV on Co)", "starting_structure": "a measured one from the Crystallography Open Database"}, "ground_state": {"method": "r²SCAN+U", "program": "our DFT code", "energy_above_hull_meV_per_atom": 0, "magnetic_order": "antiferromagnetic"}, "notes_on_the_results": {"notes": ["The remaining notes are on the crystal's structure and ground state.", "An atom of Co has a shortest bond of 1.82 Å, against 1.68 in the starting structure. So it may have ended in a higher spin state than the real crystal's, and then the structure, moments and gap aren't the real one's.", "The crystal's relaxation began in space group I-4c2 with 60 atoms in the primitive cell, and ended within 0.03 Å of the higher symmetry of space group I4/mcm."]}, "run_times": {"this_property": ["Our DFT code, r²SCAN+U single point with Bader charges (60 atoms, 45 k-points, spin-polarised): 6.0 min on 16 vCPUs (AMD EPYC)."]}}